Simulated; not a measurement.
{"formula": "BaMg5As4", "space_group": "P-3m1", "property": "point defect", "of": {"defect": "interstitial H"}, "method": {"name": "DD-RSH-CAM supercell at one k-point, with the atoms held where r²SCAN left them after a search in PBEsol, and corrected for its size", "program": "VASP 6.6.1, with our DFT code for the band gap and the permittivities, and pydefect 0.10.1 for the correction", "known_error": "Hydrogen's levels were 0.13 eV from measured ones on average in eight semiconductors."}, "notes": ["Charges from +1 to −1 were calculated, in a supercell of 70 atoms whose images lie 11.6 Å apart. There, at one mean-value k-point, away from Γ, VASP relaxed twelve defect structures with PBEsol, and then, with r²SCAN, the best at each charge that the defect held. A relaxation stops, often at its first step in the second functional, once it is predicted to gain under 4 meV more in the first or 8 meV in the second, and that gain is counted. One that runs out of steps may have up to 50 meV left. The size correction (after Kumagai and Oba) uses a static permittivity of 19.5 to 19.7 by axis.", "Only its likeliest places were calculated, so a lower one may have been missed. Only the nearest neighbours are listed, so longer bonds may be left out.", "The remaining notes are on the crystal's structure and ground state.", "The gap in r²SCAN is typically 20 to 30% too narrow, by our tests."], "structure": {"cell": {"a": 4.373, "c": 14.499}, "sites": [["Ba", "1a", 0, 0, 0], ["Mg", "1b", 0, 0, 0.5], ["Mg", "2d", "1/3", "2/3", 0.2051], ["Mg", "2d", "1/3", "2/3", 0.6627], ["As", "2d", "1/3", "2/3", 0.3931], ["As", "2d", "1/3", "2/3", 0.8507]], "relaxed_in": "r²SCAN", "starting_structure": "a calculated one, made by putting other elements into a structure from the Materials Project or the Crystallography Open Database and relaxing it with the learned potential PET-OMat"}, "values": {"host_band_gap_eV": 1.48, "stable_charges": [1, -1], "transition_levels": [{"charges": "+1/-1", "above_valence_band_eV": 0.7, "below_conduction_band_eV": 0.78}]}, "ground_state": {"method": "r²SCAN", "program": "our DFT code", "energy_above_hull_meV_per_atom": 27, "magnetic_order": "none"}, "notes_on_the_results": {"notes": ["VASP then ran DD-RSH-CAM on three of the defect's structures and on the perfect cell, with the atoms held. Those are the states that were stable in r²SCAN or might become so, and the hybrid hasn't tested any other charge. The valence-band top is the perfect cell's highest level, moved by r²SCAN's step from its k-point to the true top, and the gap of 1.5 eV is DD-RSH-CAM's by our DFT code. DD-RSH-CAM's share of exact exchange falls from 100% at short range to 12% at long range, which is the inverse of the crystal's electronic permittivity, and is half way between at 0.4 Å.", "As the Fermi level rises through the gap, the defect's charge goes from +1 to −1. (+1/−1) lies 0.70 eV above the valence-band top and 0.78 eV below the conduction-band bottom. It takes more than one electron at once (negative U), and there the charge 0 lies 0.60 eV higher.", "Counting from the valence-band top, the study from r²SCAN's energies, in HSE06's gap of 1.4 eV, has (+1/−1) at 0.55 eV. That puts (+1/−1) 0.83 eV below HSE06's conduction-band bottom.", "At a charge of +1, it has 1 As at 1.54 Å, and one Mg atom has moved 1.0 Å away from it. At a charge of −1, it has 1 Mg at 1.96 Å and 3 Ba at 2.49 to 2.53 Å."]}, "run_times": {"this_property": ["Our DFT code, r²SCAN DFPT permittivity and Born charges with their ground state (10 atoms, 72 k-points, 300-point k-mesh for the density and further k-points of its own for the field's response): 36 s on 16 vCPUs (AMD EPYC).", "Our DFT code, RPA@r²SCAN dielectric matrix at one q-point with its ground state (10 atoms, 4 k-points, 1,002 empty bands, 150 eV screening cutoff): 27 s on 16 vCPUs (AMD EPYC).", "Our DFT code, DD-RSH-CAM single point (10 atoms, 72 k-points): 38 s on 16 vCPUs (Intel Xeon).", "Our DFT code, DD-RSH-CAM's screened stand-in single point with band energies (10 atoms, 72 k-points, bands at 1 k-point): 56 s on 16 vCPUs (AMD EPYC).", "Our DFT code, r²SCAN single point (10 atoms, 54 k-points): 6 s on 4 vCPUs (AMD EPYC).", "Our DFT code, HSE06 single point with band energies (10 atoms, 72 k-points, bands at 1 k-point): 47 s on 16 vCPUs (AMD EPYC).", "Our DFT code, r²SCAN single point with band energies (10 atoms, 98 k-points, bands at 4 k-points): 7 s on 4 vCPUs (AMD EPYC).", "Our DFT code, r²SCAN DFPT Γ-point phonons, permittivity and Born charges with their ground state (10 atoms, 72 k-points, 300-point k-mesh for the density and further k-points of its own for the field's response): 47 s on 16 vCPUs (AMD EPYC).", "pydefect, finite-size charge corrections, 17 runs: 2 to 3 s each on 4 vCPUs, summing to 37 s.", "Its runs, timed or not, include those on the perfect crystal, and the semilocal search for the defect's structures."]}}